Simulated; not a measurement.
{"material": "amorphous Zr₀.₉Ga₀.₁O₁.₉₅ on GaN", "family": "amorphous insulators on GaN and silicon carbide", "design": {"channel": "GaN", "host": "Zr", "guest": "Ga", "share": 0.1, "nitrogen": 0}, "what": "one periodic stack of amorphous Zr₀.₉Ga₀.₁O₁.₉₅ and GaN(0001), with two interfaces", "formula": "Ga124Zr33H18N120O81", "method": "Quenched from the melt with the learned potential PET-MAD, and partly relaxed in r²SCAN with the channel's inner planes held. The barriers use this stack's line-up, HSE06 edges for the channel, and dielectric-dependent PBE0 edges for the vibrating glass. The channel is two mirrored halves, whose backs are capped with hydrogen and face each other across a gap.", "check_against_measurements": {"summary": "Barriers for holes were compared with 18 photoemission values from three groups, mostly of simple oxides on GaN. A change of insulator within one group's values was 0.63 eV off, against 1.03 eV for predicting no change, but among the metal oxides alone it was hardly better than predicting no change. Barriers for electrons failed the same check (1.6 eV off, no better than no change), and oxynitrides, the interface's own dipole and the other properties are unchecked.", "properties": {"barrier for holes": {"bar": "missed, with an error in a change of 0.63 eV, where 0.5 was allowed and predicting no change gives 1.03", "least_change_taken_as_resolved": "0.65 eV"}}, "failed": {"barrier for electrons": "an error in a change of 1.63 eV, against a bar of 0.50 and 1.60 for predicting no change"}}, "known_limit": "Against 12 measured cases on GaN and SiC, ten of this method's conduction edges were within about 0.8 eV, as often high as low. MgO's was about 3 eV too low, and that of an oxide of Al and Ti 1.5 eV too high. So a change in the barrier for electrons between insulators was no better than predicting none.", "caveats": ["By our own rule, a cell is partly crystallised if its cations' strongest Bragg peak is over half a perfect crystal's. Glassy ones have 0.15 to 0.4 of it, and some lie between.", "The hybrid's gaps of these glasses can miss those of real films by about 2 eV either way. Silica's is 9.9 eV against a measured 8.9 (Afanas'ev and Stesmans, 2000), and MgO's barriers on GaN are 2.3 eV for holes and 0.1 for electrons, against a measured 1.2 and 2.8 (Supardan and colleagues, 2019)."], "against_photoemission": "This very pair wasn't compared. In the check's ZrO₂ on GaN, the insulator's conduction edge over the channel's valence edge is 0.32 eV below one group's measured value, and the barrier for holes is 0.75 eV above one group's measured value. This design may miss by another amount.", "quench_ps": 14.1, "partly_crystallised": false, "strongest_bragg_peak_of_the_cations": 0.315, "barriers_ev": {"electrons": 1.482, "holes": 1.011}, "r2scan_gap_at_one_k_point_ev": 2.417, "largest_force_left_ev_angstrom": 0.129, "structure_from_learned_potential": {"lattice_angstrom": [[9.567, 5.524, 0.0], [-9.567, 5.524, 0.0], [0.0, 0.0, 44.648]], "sites_fractional": [["Ga", 0.0013, 0.503, 0.6263], ["Ga", 0.1675, 0.8307, 0.6293], ["Ga", 0.0018, 0.9968, 0.6288], ["Ga", 0.1712, 0.3321, 0.629], ["Ga", 0.3329, 0.6681, 0.6288], ["Ga", 0.3356, 0.1649, 0.6301], ["Ga", 0.5005, 0.5019, 0.6273], ["Ga", 0.6673, 0.8329, 0.6282], ["Ga", 0.506, 0.003, 0.6293], ["Ga", 0.6704, 0.3362, 0.6295], ["Ga", 0.8329, 0.6631, 0.6251], ["Ga", 0.837, 0.1671, 0.6286], ["N", 0.1694, 0.6682, 0.6135], ["N", 0.3357, 0.9987, 0.6155], ["N", 0.1691, 0.1641, 0.6147], ["N", 0.3339, 0.502, 0.6142], ["N", 0.4997, 0.8339, 0.6145], ["N", 0.5004, 0.3329, 0.6153], ["N", 0.6665, 0.6676, 0.6132], ["N", 0.8369, 0.0005, 0.6145], ["N", 0.6709, 0.1697, 0.6144], ["N", 0.8319, 0.4971, 0.6121], ["N", 0.0023, 0.8319, 0.6138], ["N", 0.0045, 0.3334, 0.6148], ["Ga", 0.1674, 0.6673, 0.5701], ["Ga", 0.3337, 0.9998, 0.5711], ["Ga", 0.1673, 0.1663, 0.5708], ["Ga", 0.3331, 0.5004, 0.5704], ["Ga", 0.4996, 0.8335, 0.5706], ["Ga", 0.5001, 0.3328, 0.5709], ["Ga", 0.6663, 0.667, 0.5697], ["Ga", 0.8341, 0.0002, 0.5705], ["Ga", 0.6673, 0.1673, 0.5706], ["Ga", 0.8326, 0.4989, 0.5694], ["Ga", 0.001, 0.8337, 0.5701], ["Ga", 0.0007, 0.3329, 0.5706], ["N", 0.0, 0.5, 0.5559], ["N", 0.1667, 0.8333, 0.5559], ["N", 0.0, 0.0, 0.5559], ["N", 0.1667, 0.3333, 0.5559], ["N", 0.3333, 0.6667, 0.5559], ["N", 0.3333, 0.1667, 0.5559], ["N", 0.5, 0.5, 0.5559], ["N", 0.6667, 0.8333, 0.5559], ["N", 0.5, 0.0, 0.5559], ["N", 0.6667, 0.3333, 0.5559], ["N", 0.8333, 0.6667, 0.5559], ["N", 0.8333, 0.1667, 0.5559], ["Ga", 0.0, 0.5, 0.5121], ["Ga", 0.1667, 0.8333, 0.5121], ["Ga", 0.0, 0.0, 0.5121], ["Ga", 0.1667, 0.3333, 0.5121], ["Ga", 0.3333, 0.6667, 0.5121], ["Ga", 0.3333, 0.1667, 0.5121], ["Ga", 0.5, 0.5, 0.5121], ["Ga", 0.6667, 0.8333, 0.5121], ["Ga", 0.5, 0.0, 0.5121], ["Ga", 0.6667, 0.3333, 0.5121], ["Ga", 0.8333, 0.6667, 0.5121], ["Ga", 0.8333, 0.1667, 0.5121], ["N", 0.1667, 0.6667, 0.4977], ["N", 0.3333, 1.0, 0.4977], ["N", 0.1667, 0.1667, 0.4977], ["N", 0.3333, 0.5, 0.4977], ["N", 0.5, 0.8333, 0.4977], ["N", 0.5, 0.3333, 0.4977], ["N", 0.6667, 0.6667, 0.4977], ["N", 0.8333, 1.0, 0.4977], ["N", 0.6667, 0.1667, 0.4977], ["N", 0.8333, 0.5, 0.4977], ["N", 0.0, 0.8333, 0.4977], ["N", 1.0, 0.3333, 0.4977], ["Ga", 0.1667, 0.6667, 0.4539], ["Ga", 0.3333, 1.0, 0.4539], ["Ga", 0.1667, 0.1667, 0.4539], ["Ga", 0.3333, 0.5, 0.4539], ["Ga", 0.5, 0.8333, 0.4539], ["Ga", 0.5, 0.3333, 0.4539], ["Ga", 0.6667, 0.6667, 0.4539], ["Ga", 0.8333, 1.0, 0.4539], ["Ga", 0.6667, 0.1667, 0.4539], ["Ga", 0.8333, 0.5, 0.4539], ["Ga", 0.0, 0.8333, 0.4539], ["Ga", 1.0, 0.3333, 0.4539], ["N", 0.0, 0.5, 0.4396], ["N", 0.1667, 0.8333, 0.4396], ["N", 0.0, 0.0, 0.4396], ["N", 0.1667, 0.3333, 0.4396], ["N", 0.3333, 0.6667, 0.4396], ["N", 0.3333, 0.1667, 0.4396], ["N", 0.5, 0.5, 0.4396], ["N", 0.6667, 0.8333, 0.4396], ["N", 0.5, 0.0, 0.4396], ["N", 0.6667, 0.3333, 0.4396], ["N", 0.8333, 0.6667, 0.4396], ["N", 0.8333, 0.1667, 0.4396], ["Ga", 0.0, 0.5, 0.3957], ["Ga", 0.1667, 0.8333, 0.3957], ["Ga", 0.0, 0.0, 0.3957], ["Ga", 0.1667, 0.3333, 0.3957], ["Ga", 0.3333, 0.6667, 0.3957], ["Ga", 0.3333, 0.1667, 0.3957], ["Ga", 0.5, 0.5, 0.3957], ["Ga", 0.6667, 0.8333, 0.3957], ["Ga", 0.5, 0.0, 0.3957], ["Ga", 0.6667, 0.3333, 0.3957], ["Ga", 0.8333, 0.6667, 0.3957], ["Ga", 0.8333, 0.1667, 0.3957], ["N", 0.1667, 0.6667, 0.3814], ["N", 0.3333, 1.0, 0.3814], ["N", 0.1667, 0.1667, 0.3814], ["N", 0.3333, 0.5, 0.3814], ["N", 0.5, 0.8333, 0.3814], ["N", 0.5, 0.3333, 0.3814], ["N", 0.6667, 0.6667, 0.3814], ["N", 0.8333, 1.0, 0.3814], ["N", 0.6667, 0.1667, 0.3814], ["N", 0.8333, 0.5, 0.3814], ["N", 0.0, 0.8333, 0.3814], ["N", 1.0, 0.3333, 0.3814], ["H", 0.3333, 1.0, 0.3586], ["H", 0.1667, 0.1667, 0.3586], ["H", 0.3333, 0.5, 0.3586], ["H", 0.5, 0.8333, 0.3586], ["H", 0.6667, 0.6667, 0.3586], ["H", 0.6667, 0.1667, 0.3586], ["H", 0.8333, 0.5, 0.3586], ["H", 0.0, 0.8333, 0.3586], ["H", 1.0, 0.3333, 0.3586], ["Ga", 0.0011, 0.5014, 0.0003], ["Ga", 0.1669, 0.8333, 0.0005], ["Ga", 0.0023, 0.9992, 0.0007], ["Ga", 0.1711, 0.3383, 0.9991], ["Ga", 0.3321, 0.6674, 0.9998], ["Ga", 0.3345, 0.1664, 0.0005], ["Ga", 0.4984, 0.503, 0.0002], ["Ga", 0.6675, 0.8341, 0.0003], ["Ga", 0.5032, 0.0017, 0.999], ["Ga", 0.6723, 0.3307, 0.0033], ["Ga", 0.8352, 0.6703, 0.9992], ["Ga", 0.8356, 0.1675, 0.9985], ["N", 0.1675, 0.6682, 0.0149], ["N", 0.3357, 0.0007, 0.0141], ["N", 0.1692, 0.1695, 0.0138], ["N", 0.3333, 0.5023, 0.0145], ["N", 0.4988, 0.8339, 0.0144], ["N", 0.5028, 0.3353, 0.0139], ["N", 0.6665, 0.6663, 0.0142], ["N", 0.8363, 0.0022, 0.0138], ["N", 0.6705, 0.1628, 0.0151], ["N", 0.835, 0.5035, 0.0144], ["N", 0.0021, 0.8347, 0.0149], ["N", 0.0012, 0.333, 0.0135], ["Ga", 0.1672, 0.667, 0.0582], ["Ga", 0.3339, 0.9998, 0.0579], ["Ga", 0.1671, 0.1673, 0.0579], ["Ga", 0.3332, 0.5004, 0.0581], ["Ga", 0.4995, 0.8334, 0.0578], ["Ga", 0.5001, 0.3337, 0.0581], ["Ga", 0.6668, 0.6667, 0.0579], ["Ga", 0.8336, 0.0006, 0.0578], ["Ga", 0.6672, 0.165, 0.0585], ["Ga", 0.8344, 0.5015, 0.0582], ["Ga", 0.0004, 0.8334, 0.0583], ["Ga", 0.0, 0.333, 0.0576], ["N", 0.0, 0.5, 0.0725], ["N", 0.1667, 0.8333, 0.0725], ["N", 0.0, 0.0, 0.0725], ["N", 0.1667, 0.3333, 0.0725], ["N", 0.3333, 0.6667, 0.0725], ["N", 0.3333, 0.1667, 0.0725], ["N", 0.5, 0.5, 0.0725], ["N", 0.6667, 0.8333, 0.0725], ["N", 0.5, 0.0, 0.0725], ["N", 0.6667, 0.3333, 0.0725], ["N", 0.8333, 0.6667, 0.0725], ["N", 0.8333, 0.1667, 0.0725], ["Ga", 0.0, 0.5, 0.1163], ["Ga", 0.1667, 0.8333, 0.1163], ["Ga", 0.0, 0.0, 0.1163], ["Ga", 0.1667, 0.3333, 0.1163], ["Ga", 0.3333, 0.6667, 0.1163], ["Ga", 0.3333, 0.1667, 0.1163], ["Ga", 0.5, 0.5, 0.1163], ["Ga", 0.6667, 0.8333, 0.1163], ["Ga", 0.5, 0.0, 0.1163], ["Ga", 0.6667, 0.3333, 0.1163], ["Ga", 0.8333, 0.6667, 0.1163], ["Ga", 0.8333, 0.1667, 0.1163], ["N", 0.1667, 0.6667, 0.1307], ["N", 0.3333, 1.0, 0.1307], ["N", 0.1667, 0.1667, 0.1307], ["N", 0.3333, 0.5, 0.1307], ["N", 0.5, 0.8333, 0.1307], ["N", 0.5, 0.3333, 0.1307], ["N", 0.6667, 0.6667, 0.1307], ["N", 0.8333, 1.0, 0.1307], ["N", 0.6667, 0.1667, 0.1307], ["N", 0.8333, 0.5, 0.1307], ["N", 0.0, 0.8333, 0.1307], ["N", 1.0, 0.3333, 0.1307], ["Ga", 0.1667, 0.6667, 0.1745], ["Ga", 0.3333, 1.0, 0.1745], ["Ga", 0.1667, 0.1667, 0.1745], ["Ga", 0.3333, 0.5, 0.1745], ["Ga", 0.5, 0.8333, 0.1745], ["Ga", 0.5, 0.3333, 0.1745], ["Ga", 0.6667, 0.6667, 0.1745], ["Ga", 0.8333, 1.0, 0.1745], ["Ga", 0.6667, 0.1667, 0.1745], ["Ga", 0.8333, 0.5, 0.1745], ["Ga", 0.0, 0.8333, 0.1745], ["Ga", 1.0, 0.3333, 0.1745], ["N", 0.0, 0.5, 0.1888], ["N", 0.1667, 0.8333, 0.1888], ["N", 0.0, 0.0, 0.1888], ["N", 0.1667, 0.3333, 0.1888], ["N", 0.3333, 0.6667, 0.1888], ["N", 0.3333, 0.1667, 0.1888], ["N", 0.5, 0.5, 0.1888], ["N", 0.6667, 0.8333, 0.1888], ["N", 0.5, 0.0, 0.1888], ["N", 0.6667, 0.3333, 0.1888], ["N", 0.8333, 0.6667, 0.1888], ["N", 0.8333, 0.1667, 0.1888], ["Ga", 0.0, 0.5, 0.2327], ["Ga", 0.1667, 0.8333, 0.2327], ["Ga", 0.0, 0.0, 0.2327], ["Ga", 0.1667, 0.3333, 0.2327], ["Ga", 0.3333, 0.6667, 0.2327], ["Ga", 0.3333, 0.1667, 0.2327], ["Ga", 0.5, 0.5, 0.2327], ["Ga", 0.6667, 0.8333, 0.2327], ["Ga", 0.5, 0.0, 0.2327], ["Ga", 0.6667, 0.3333, 0.2327], ["Ga", 0.8333, 0.6667, 0.2327], ["Ga", 0.8333, 0.1667, 0.2327], ["N", 0.1667, 0.6667, 0.247], ["N", 0.3333, 1.0, 0.247], ["N", 0.1667, 0.1667, 0.247], ["N", 0.3333, 0.5, 0.247], ["N", 0.5, 0.8333, 0.247], ["N", 0.5, 0.3333, 0.247], ["N", 0.6667, 0.6667, 0.247], ["N", 0.8333, 1.0, 0.247], ["N", 0.6667, 0.1667, 0.247], ["N", 0.8333, 0.5, 0.247], ["N", 0.0, 0.8333, 0.247], ["N", 1.0, 0.3333, 0.247], ["H", 0.3333, 1.0, 0.2699], ["H", 0.1667, 0.1667, 0.2699], ["H", 0.3333, 0.5, 0.2699], ["H", 0.5, 0.8333, 0.2699], ["H", 0.6667, 0.6667, 0.2699], ["H", 0.6667, 0.1667, 0.2699], ["H", 0.8333, 0.5, 0.2699], ["H", 0.0, 0.8333, 0.2699], ["H", 1.0, 0.3333, 0.2699], ["O", 0.3551, 0.247, 0.7942], ["O", 0.1385, 0.9746, 0.9065], ["Zr", 0.66, 0.5267, 0.6959], ["O", 0.1818, 0.5219, 0.9055], ["Zr", 0.3063, 0.9928, 0.9288], ["O", 0.8057, 0.6643, 0.777], ["O", 0.0239, 0.9932, 0.778], ["Zr", 0.465, 0.1302, 0.7995], ["O", 0.6138, 0.0854, 0.7813], ["O", 0.636, 0.9893, 0.9068], ["Zr", 0.6938, 0.1829, 0.9263], ["O", 0.2704, 0.424, 0.7757], ["O", 0.4693, 0.399, 0.9037], ["O", 0.0525, 0.3925, 0.7101], ["Zr", 0.5293, 0.2928, 0.8722], ["O", 0.8885, 0.1844, 0.7673], ["O", 0.7673, 0.8884, 0.7902], ["O", 0.276, 0.9703, 0.7842], ["O", 0.015, 0.5193, 0.9601], ["Ga", 0.1796, 0.0134, 0.7583], ["Zr", 0.7031, 0.5171, 0.8112], ["O", 0.3865, 0.9394, 0.7189], ["O", 0.3592, 0.4978, 0.8691], ["O", 0.325, 0.6663, 0.958], ["Zr", 0.1319, 0.0969, 0.8666], ["O", 0.7, 0.3856, 0.9101], ["Zr", 0.8213, 0.311, 0.8418], ["O", 0.6514, 0.8397, 0.9603], ["O", 0.7932, 0.7002, 0.7203], ["Zr", 0.3401, 0.5107, 0.6962], ["O", 0.8189, 0.4197, 0.8001], ["O", 0.0113, 0.0088, 0.9587], ["O", 0.8308, 0.4493, 0.7317], ["O", 0.0012, 0.7142, 0.8074], ["Zr", 0.4332, 0.3605, 0.7541], ["O", 0.8481, 0.1795, 0.9547], ["O", 0.1696, 0.838, 0.9586], ["Zr", 0.5042, 0.8251, 0.9343], ["O", 0.6166, 0.8306, 0.8525], ["O", 0.5073, 0.7584, 0.7767], ["Zr", 0.8709, 0.364, 0.6938], ["O", 0.1964, 0.6905, 0.784], ["O", 0.2079, 0.3269, 0.6695], ["O", 0.0206, 0.4099, 0.8418], ["Zr", 0.016, 0.1652, 0.9353], ["O", 0.8359, 0.1711, 0.6712], ["Ga", 0.8211, 0.5572, 0.8928], ["O", 0.175, 0.3373, 0.9571], ["O", 0.318, 0.6592, 0.6712], ["Zr", 0.69, 0.0027, 0.695], ["O", 0.093, 0.9526, 0.7217], ["Zr", 0.9894, 0.6066, 0.7677], ["Zr", 0.1707, 0.1481, 0.6986], ["Zr", 0.5824, 0.6421, 0.8694], ["O", 0.494, 0.1579, 0.9108], ["O", 0.7543, 0.1012, 0.8328], ["O", 0.494, 0.6657, 0.9089], ["Zr", 0.9328, 0.8311, 0.9254], ["O", 0.7783, 0.4678, 0.8563], ["O", 0.924, 0.9883, 0.8487], ["Ga", 0.3186, 0.6214, 0.7772], ["O", 0.5108, 0.0075, 0.957], ["O", 0.471, 0.4742, 0.9587], ["O", 0.8123, 0.2249, 0.8863], ["Zr", 0.7731, 0.0147, 0.8718], ["O", 0.1534, 0.8085, 0.6711], ["O", 0.5053, 0.5226, 0.6693], ["O", 0.7317, 0.9126, 0.732], ["O", 0.0194, 0.9839, 0.6702], ["Zr", 0.9241, 0.856, 0.8152], ["O", 0.3541, 0.1668, 0.9585], ["Zr", 0.5294, 0.3421, 0.9419], ["O", 0.5442, 0.3456, 0.7178], ["O", 0.902, 0.0007, 0.9058], ["O", 0.1642, 0.2553, 0.839], ["O", 0.3391, 0.1655, 0.8608], ["O", 0.0052, 0.4375, 0.7674], ["O", 0.1194, 0.9382, 0.8374], ["O", 0.9821, 0.5114, 0.6663], ["Zr", 0.1429, 0.6529, 0.9318], ["O", 0.5348, 0.0278, 0.6707], ["Ga", 0.8863, 0.0206, 0.7577], ["O", 0.5857, 0.3002, 0.7722], ["Zr", 0.3229, 0.4579, 0.9191], ["O", 0.0198, 0.1361, 0.7273], ["O", 0.6769, 0.3493, 0.6715], ["Zr", 0.4827, 0.1428, 0.7024], ["O", 0.3225, 0.15, 0.7343], ["Zr", 0.7668, 0.2804, 0.7624], ["O", 0.0693, 0.7074, 0.7269], ["O", 0.4314, 0.9353, 0.8218], ["Zr", 0.3365, 0.3942, 0.821], ["Zr", 0.252, 0.7531, 0.7057], ["O", 0.2967, 0.6187, 0.7304], ["O", 0.5336, 0.4526, 0.843], ["Zr", 0.2081, 0.8223, 0.8208], ["Zr", 0.6649, 0.7145, 0.7573], ["O", 0.7567, 0.6865, 0.8967], ["O", 0.6843, 0.1757, 0.7194], ["O", 0.752, 0.6912, 0.8355], ["O", 0.9906, 0.6787, 0.909], ["O", 0.848, 0.7097, 0.9593], ["O", 0.5923, 0.231, 0.8353], ["O", 0.5458, 0.5248, 0.7855], ["O", 0.67, 0.3024, 0.9624], ["O", 0.203, 0.7186, 0.857], ["O", 0.666, 0.8553, 0.6686], ["Zr", 0.9804, 0.7953, 0.6946], ["Zr", 0.203, 0.5444, 0.858], ["O", 0.3405, 0.15, 0.6724], ["O", 0.3251, 0.5793, 0.82], ["O", 0.1642, 0.2515, 0.9027], ["O", 0.2707, 0.3404, 0.7237], ["Zr", 0.5993, 0.9239, 0.8072], ["Zr", 0.0882, 0.3297, 0.7483], ["O", 0.8222, 0.6537, 0.6662], ["O", 0.3266, 0.8349, 0.9143], ["O", 0.5197, 0.5636, 0.7268]]}, "structure_after_r2scan": {"lattice_angstrom": [[9.567, 5.524, 0.0], [-9.567, 5.524, 0.0], [0.0, 0.0, 44.648]], "sites_fractional": [["Ga", 0.9994, 0.5022, 0.6266], ["Ga", 0.1653, 0.8298, 0.6294], ["Ga", 1.0, 0.9962, 0.6288], ["Ga", 0.1692, 0.3311, 0.629], ["Ga", 0.331, 0.6672, 0.6288], ["Ga", 0.3334, 0.1639, 0.6302], ["Ga", 0.4988, 0.5013, 0.6272], ["Ga", 0.6656, 0.8329, 0.6282], ["Ga", 0.5033, 0.0021, 0.6294], ["Ga", 0.6683, 0.3356, 0.6293], ["Ga", 0.831, 0.6625, 0.6252], ["Ga", 0.8349, 0.1666, 0.6285], ["N", 0.1675, 0.6674, 0.6135], ["N", 0.3335, 0.9979, 0.6154], ["N", 0.1676, 0.1634, 0.6146], ["N", 0.3322, 0.5012, 0.6141], ["N", 0.4979, 0.8333, 0.6145], ["N", 0.4983, 0.3321, 0.6151], ["N", 0.6651, 0.6675, 0.6132], ["N", 0.8354, 0.0003, 0.6145], ["N", 0.6687, 0.1688, 0.6144], ["N", 0.8307, 0.4969, 0.6121], ["N", 0.0006, 0.8312, 0.6138], ["N", 0.0028, 0.3329, 0.6148], ["Ga", 0.1672, 0.6673, 0.5702], ["Ga", 0.3335, 0.9997, 0.5711], ["Ga", 0.1671, 0.1662, 0.5708], ["Ga", 0.3329, 0.5004, 0.5704], ["Ga", 0.4994, 0.8335, 0.5707], ["Ga", 0.4999, 0.3327, 0.5709], ["Ga", 0.6663, 0.6671, 0.5698], ["Ga", 0.834, 0.0003, 0.5706], ["Ga", 0.667, 0.1672, 0.5707], ["Ga", 0.8325, 0.499, 0.5694], ["Ga", 0.0008, 0.8336, 0.5702], ["Ga", 0.0006, 0.333, 0.5707], ["N", 0.0, 0.5, 0.5559], ["N", 0.1667, 0.8333, 0.5559], ["N", 0.0, 0.0, 0.5559], ["N", 0.1667, 0.3333, 0.5559], ["N", 0.3333, 0.6667, 0.5559], ["N", 0.3333, 0.1667, 0.5559], ["N", 0.5, 0.5, 0.5559], ["N", 0.6667, 0.8333, 0.5559], ["N", 0.5, 0.0, 0.5559], ["N", 0.6667, 0.3333, 0.5559], ["N", 0.8333, 0.6667, 0.5559], ["N", 0.8333, 0.1667, 0.5559], ["Ga", 0.0, 0.5, 0.5121], ["Ga", 0.1667, 0.8333, 0.5121], ["Ga", 0.0, 0.0, 0.5121], ["Ga", 0.1667, 0.3333, 0.5121], ["Ga", 0.3333, 0.6667, 0.5121], ["Ga", 0.3333, 0.1667, 0.5121], ["Ga", 0.5, 0.5, 0.5121], ["Ga", 0.6667, 0.8333, 0.5121], ["Ga", 0.5, 0.0, 0.5121], ["Ga", 0.6667, 0.3333, 0.5121], ["Ga", 0.8333, 0.6667, 0.5121], ["Ga", 0.8333, 0.1667, 0.5121], ["N", 0.1667, 0.6667, 0.4977], ["N", 0.3333, 1.0, 0.4977], ["N", 0.1667, 0.1667, 0.4977], ["N", 0.3333, 0.5, 0.4977], ["N", 0.5, 0.8333, 0.4977], ["N", 0.5, 0.3333, 0.4977], ["N", 0.6667, 0.6667, 0.4977], ["N", 0.8333, 1.0, 0.4977], ["N", 0.6667, 0.1667, 0.4977], ["N", 0.8333, 0.5, 0.4977], ["N", 0.0, 0.8333, 0.4977], ["N", 1.0, 0.3333, 0.4977], ["Ga", 0.1667, 0.6667, 0.4539], ["Ga", 0.3333, 1.0, 0.4539], ["Ga", 0.1667, 0.1667, 0.4539], ["Ga", 0.3333, 0.5, 0.4539], ["Ga", 0.5, 0.8333, 0.4539], ["Ga", 0.5, 0.3333, 0.4539], ["Ga", 0.6667, 0.6667, 0.4539], ["Ga", 0.8333, 1.0, 0.4539], ["Ga", 0.6667, 0.1667, 0.4539], ["Ga", 0.8333, 0.5, 0.4539], ["Ga", 0.0, 0.8333, 0.4539], ["Ga", 1.0, 0.3333, 0.4539], ["N", 0.0, 0.5, 0.4396], ["N", 0.1667, 0.8333, 0.4396], ["N", 0.0, 0.0, 0.4396], ["N", 0.1667, 0.3333, 0.4396], ["N", 0.3333, 0.6667, 0.4396], ["N", 0.3333, 0.1667, 0.4396], ["N", 0.5, 0.5, 0.4396], ["N", 0.6667, 0.8333, 0.4396], ["N", 0.5, 0.0, 0.4396], ["N", 0.6667, 0.3333, 0.4396], ["N", 0.8333, 0.6667, 0.4396], ["N", 0.8333, 0.1667, 0.4396], ["Ga", 0.0, 0.5, 0.3957], ["Ga", 0.1667, 0.8333, 0.3957], ["Ga", 0.0, 0.0, 0.3957], ["Ga", 0.1667, 0.3333, 0.3957], ["Ga", 0.3333, 0.6667, 0.3957], ["Ga", 0.3333, 0.1667, 0.3957], ["Ga", 0.5, 0.5, 0.3957], ["Ga", 0.6667, 0.8333, 0.3957], ["Ga", 0.5, 0.0, 0.3957], ["Ga", 0.6667, 0.3333, 0.3957], ["Ga", 0.8333, 0.6667, 0.3957], ["Ga", 0.8333, 0.1667, 0.3957], ["N", 0.1667, 0.6667, 0.3814], ["N", 0.3333, 1.0, 0.3814], ["N", 0.1667, 0.1667, 0.3814], ["N", 0.3333, 0.5, 0.3814], ["N", 0.5, 0.8333, 0.3814], ["N", 0.5, 0.3333, 0.3814], ["N", 0.6667, 0.6667, 0.3814], ["N", 0.8333, 1.0, 0.3814], ["N", 0.6667, 0.1667, 0.3814], ["N", 0.8333, 0.5, 0.3814], ["N", 0.0, 0.8333, 0.3814], ["N", 1.0, 0.3333, 0.3814], ["H", 0.3333, 1.0, 0.3586], ["H", 0.1667, 0.1667, 0.3586], ["H", 0.3333, 0.5, 0.3586], ["H", 0.5, 0.8333, 0.3586], ["H", 0.6667, 0.6667, 0.3586], ["H", 0.6667, 0.1667, 0.3586], ["H", 0.8333, 0.5, 0.3586], ["H", 0.0, 0.8333, 0.3586], ["H", 1.0, 0.3333, 0.3586], ["Ga", 0.9994, 0.5012, 0.0002], ["Ga", 0.1652, 0.8332, 0.0005], ["Ga", 0.0004, 0.999, 0.0006], ["Ga", 0.1691, 0.3378, 0.9992], ["Ga", 0.3303, 0.667, 0.9998], ["Ga", 0.3326, 0.1659, 0.0004], ["Ga", 0.4967, 0.5029, 0.0002], ["Ga", 0.6658, 0.8339, 0.0], ["Ga", 0.5013, 0.0016, 0.9989], ["Ga", 0.6705, 0.3309, 0.003], ["Ga", 0.8336, 0.6705, 0.9992], ["Ga", 0.8337, 0.1676, 0.9984], ["N", 0.166, 0.668, 0.0149], ["N", 0.3342, 0.0006, 0.0141], ["N", 0.1676, 0.1691, 0.0138], ["N", 0.3317, 0.5019, 0.0146], ["N", 0.4973, 0.8338, 0.0143], ["N", 0.501, 0.3348, 0.0139], ["N", 0.665, 0.6664, 0.0141], ["N", 0.8345, 0.0022, 0.0137], ["N", 0.6688, 0.1631, 0.0149], ["N", 0.8334, 0.5033, 0.0143], ["N", 0.0007, 0.8347, 0.0149], ["N", 0.9996, 0.3329, 0.0136], ["Ga", 0.167, 0.6671, 0.0581], ["Ga", 0.3338, 0.9998, 0.0579], ["Ga", 0.1669, 0.1673, 0.0578], ["Ga", 0.3329, 0.5005, 0.0581], ["Ga", 0.4993, 0.8334, 0.0577], ["Ga", 0.4999, 0.3337, 0.058], ["Ga", 0.6667, 0.6667, 0.0578], ["Ga", 0.8334, 0.0006, 0.0577], ["Ga", 0.667, 0.165, 0.0584], ["Ga", 0.8342, 0.5015, 0.0581], ["Ga", 0.0002, 0.8334, 0.0583], ["Ga", 0.9998, 0.3329, 0.0576], ["N", 0.0, 0.5, 0.0725], ["N", 0.1667, 0.8333, 0.0725], ["N", 0.0, 0.0, 0.0725], ["N", 0.1667, 0.3333, 0.0725], ["N", 0.3333, 0.6667, 0.0725], ["N", 0.3333, 0.1667, 0.0725], ["N", 0.5, 0.5, 0.0725], ["N", 0.6667, 0.8333, 0.0725], ["N", 0.5, 0.0, 0.0725], ["N", 0.6667, 0.3333, 0.0725], ["N", 0.8333, 0.6667, 0.0725], ["N", 0.8333, 0.1667, 0.0725], ["Ga", 0.0, 0.5, 0.1163], ["Ga", 0.1667, 0.8333, 0.1163], ["Ga", 0.0, 0.0, 0.1163], ["Ga", 0.1667, 0.3333, 0.1163], ["Ga", 0.3333, 0.6667, 0.1163], ["Ga", 0.3333, 0.1667, 0.1163], ["Ga", 0.5, 0.5, 0.1163], ["Ga", 0.6667, 0.8333, 0.1163], ["Ga", 0.5, 0.0, 0.1163], ["Ga", 0.6667, 0.3333, 0.1163], ["Ga", 0.8333, 0.6667, 0.1163], ["Ga", 0.8333, 0.1667, 0.1163], ["N", 0.1667, 0.6667, 0.1307], ["N", 0.3333, 1.0, 0.1307], ["N", 0.1667, 0.1667, 0.1307], ["N", 0.3333, 0.5, 0.1307], ["N", 0.5, 0.8333, 0.1307], ["N", 0.5, 0.3333, 0.1307], ["N", 0.6667, 0.6667, 0.1307], ["N", 0.8333, 1.0, 0.1307], ["N", 0.6667, 0.1667, 0.1307], ["N", 0.8333, 0.5, 0.1307], ["N", 0.0, 0.8333, 0.1307], ["N", 1.0, 0.3333, 0.1307], ["Ga", 0.1667, 0.6667, 0.1745], ["Ga", 0.3333, 1.0, 0.1745], ["Ga", 0.1667, 0.1667, 0.1745], ["Ga", 0.3333, 0.5, 0.1745], ["Ga", 0.5, 0.8333, 0.1745], ["Ga", 0.5, 0.3333, 0.1745], ["Ga", 0.6667, 0.6667, 0.1745], ["Ga", 0.8333, 1.0, 0.1745], ["Ga", 0.6667, 0.1667, 0.1745], ["Ga", 0.8333, 0.5, 0.1745], ["Ga", 0.0, 0.8333, 0.1745], ["Ga", 1.0, 0.3333, 0.1745], ["N", 0.0, 0.5, 0.1888], ["N", 0.1667, 0.8333, 0.1888], ["N", 0.0, 0.0, 0.1888], ["N", 0.1667, 0.3333, 0.1888], ["N", 0.3333, 0.6667, 0.1888], ["N", 0.3333, 0.1667, 0.1888], ["N", 0.5, 0.5, 0.1888], ["N", 0.6667, 0.8333, 0.1888], ["N", 0.5, 0.0, 0.1888], ["N", 0.6667, 0.3333, 0.1888], ["N", 0.8333, 0.6667, 0.1888], ["N", 0.8333, 0.1667, 0.1888], ["Ga", 0.0, 0.5, 0.2327], ["Ga", 0.1667, 0.8333, 0.2327], ["Ga", 0.0, 0.0, 0.2327], ["Ga", 0.1667, 0.3333, 0.2327], ["Ga", 0.3333, 0.6667, 0.2327], ["Ga", 0.3333, 0.1667, 0.2327], ["Ga", 0.5, 0.5, 0.2327], ["Ga", 0.6667, 0.8333, 0.2327], ["Ga", 0.5, 0.0, 0.2327], ["Ga", 0.6667, 0.3333, 0.2327], ["Ga", 0.8333, 0.6667, 0.2327], ["Ga", 0.8333, 0.1667, 0.2327], ["N", 0.1667, 0.6667, 0.247], ["N", 0.3333, 1.0, 0.247], ["N", 0.1667, 0.1667, 0.247], ["N", 0.3333, 0.5, 0.247], ["N", 0.5, 0.8333, 0.247], ["N", 0.5, 0.3333, 0.247], ["N", 0.6667, 0.6667, 0.247], ["N", 0.8333, 1.0, 0.247], ["N", 0.6667, 0.1667, 0.247], ["N", 0.8333, 0.5, 0.247], ["N", 0.0, 0.8333, 0.247], ["N", 1.0, 0.3333, 0.247], ["H", 0.3333, 1.0, 0.2699], ["H", 0.1667, 0.1667, 0.2699], ["H", 0.3333, 0.5, 0.2699], ["H", 0.5, 0.8333, 0.2699], ["H", 0.6667, 0.6667, 0.2699], ["H", 0.6667, 0.1667, 0.2699], ["H", 0.8333, 0.5, 0.2699], ["H", 0.0, 0.8333, 0.2699], ["H", 1.0, 0.3333, 0.2699], ["O", 0.3486, 0.2437, 0.7943], ["O", 0.1329, 0.9724, 0.9068], ["Zr", 0.6549, 0.5236, 0.6958], ["O", 0.1749, 0.5203, 0.9057], ["Zr", 0.3022, 0.9922, 0.9288], ["O", 0.8029, 0.6664, 0.777], ["O", 0.0172, 0.9926, 0.7784], ["Zr", 0.457, 0.1241, 0.799], ["O", 0.608, 0.0806, 0.7816], ["O", 0.6321, 0.9879, 0.9072], ["Zr", 0.6878, 0.1817, 0.9262], ["O", 0.2641, 0.4202, 0.7759], ["O", 0.4641, 0.3991, 0.9037], ["O", 0.0387, 0.3836, 0.7106], ["Zr", 0.5219, 0.2928, 0.872], ["O", 0.8809, 0.1819, 0.7671], ["O", 0.7601, 0.8854, 0.7898], ["O", 0.2657, 0.9665, 0.7845], ["O", 0.011, 0.5175, 0.96], ["Ga", 0.1714, 0.0115, 0.7585], ["Zr", 0.6998, 0.5214, 0.8118], ["O", 0.3758, 0.9345, 0.7188], ["O", 0.3519, 0.4961, 0.8694], ["O", 0.321, 0.6647, 0.958], ["Zr", 0.1212, 0.0942, 0.8671], ["O", 0.6925, 0.3839, 0.9099], ["Zr", 0.8096, 0.3065, 0.8413], ["O", 0.6487, 0.8382, 0.9601], ["O", 0.787, 0.6968, 0.7204], ["Zr", 0.3374, 0.5083, 0.696], ["O", 0.8059, 0.4153, 0.7995], ["O", 0.0054, 0.0072, 0.9587], ["O", 0.8223, 0.4457, 0.7315], ["O", 0.9909, 0.707, 0.8088], ["Zr", 0.427, 0.3569, 0.7539], ["O", 0.8423, 0.1777, 0.9547], ["O", 0.1664, 0.8369, 0.9587], ["Zr", 0.5, 0.824, 0.9344], ["O", 0.6081, 0.8287, 0.8528], ["O", 0.4986, 0.7522, 0.7771], ["Zr", 0.8634, 0.3619, 0.6935], ["O", 0.1886, 0.6884, 0.7836], ["O", 0.2034, 0.3254, 0.6694], ["O", 0.0082, 0.4094, 0.8419], ["Zr", 0.0116, 0.1652, 0.9356], ["O", 0.83, 0.1703, 0.6709], ["Ga", 0.8148, 0.5556, 0.8927], ["O", 0.1705, 0.3356, 0.9574], ["O", 0.3137, 0.656, 0.6711], ["Zr", 0.6848, 0.0016, 0.695], ["O", 0.0845, 0.9496, 0.722], ["Zr", 0.9815, 0.6038, 0.7679], ["Zr", 0.164, 0.1461, 0.6989], ["Zr", 0.5747, 0.6409, 0.8695], ["O", 0.4877, 0.156, 0.9104], ["O", 0.7455, 0.0977, 0.8327], ["O", 0.4881, 0.6651, 0.909], ["Zr", 0.9266, 0.8296, 0.9254], ["O", 0.7664, 0.4638, 0.8563], ["O", 0.9162, 0.9875, 0.8481], ["Ga", 0.3095, 0.6168, 0.7778], ["O", 0.5064, 0.0068, 0.957], ["O", 0.469, 0.4746, 0.9589], ["O", 0.8033, 0.2225, 0.8859], ["Zr", 0.7662, 0.0137, 0.8717], ["O", 0.1478, 0.8066, 0.671], ["O", 0.5019, 0.5203, 0.6689], ["O", 0.7243, 0.9096, 0.7319], ["O", 0.0152, 0.983, 0.6701], ["Zr", 0.9194, 0.8561, 0.8152], ["O", 0.3495, 0.1654, 0.9585], ["Zr", 0.5238, 0.3412, 0.9417], ["O", 0.5333, 0.3415, 0.7168], ["O", 0.9018, 0.0032, 0.905], ["O", 0.1515, 0.2534, 0.8395], ["O", 0.33, 0.1702, 0.8612], ["O", 0.9976, 0.4352, 0.7675], ["O", 0.1126, 0.9362, 0.8378], ["O", 0.9796, 0.5105, 0.6665], ["Zr", 0.1384, 0.6527, 0.9319], ["O", 0.528, 0.0245, 0.6708], ["Ga", 0.878, 0.0179, 0.7578], ["O", 0.5725, 0.2864, 0.77], ["Zr", 0.3173, 0.4578, 0.9193], ["O", 0.0135, 0.1335, 0.7277], ["O", 0.6735, 0.3499, 0.671], ["Zr", 0.4732, 0.137, 0.7026], ["O", 0.3131, 0.1462, 0.7343], ["Zr", 0.7579, 0.2762, 0.7619], ["O", 0.0603, 0.7026, 0.7265], ["O", 0.4224, 0.93, 0.8213], ["Zr", 0.3258, 0.3868, 0.8214], ["Zr", 0.2433, 0.7474, 0.7055], ["O", 0.2883, 0.6131, 0.73], ["O", 0.5266, 0.4531, 0.8428], ["Zr", 0.1988, 0.8179, 0.8211], ["Zr", 0.6594, 0.7117, 0.757], ["O", 0.7505, 0.6849, 0.8965], ["O", 0.6762, 0.1722, 0.7189], ["O", 0.7456, 0.6937, 0.8355], ["O", 0.9847, 0.677, 0.909], ["O", 0.8437, 0.7076, 0.9593], ["O", 0.5812, 0.2262, 0.8351], ["O", 0.5436, 0.5219, 0.7847], ["O", 0.6653, 0.3033, 0.9621], ["O", 0.197, 0.7142, 0.8569], ["O", 0.6639, 0.8557, 0.6685], ["Zr", 0.974, 0.7932, 0.6948], ["Zr", 0.193, 0.5388, 0.8582], ["O", 0.3341, 0.1466, 0.6724], ["O", 0.3138, 0.5717, 0.8201], ["O", 0.1588, 0.2513, 0.903], ["O", 0.2637, 0.3387, 0.7236], ["Zr", 0.5903, 0.9182, 0.8073], ["Zr", 0.0809, 0.3275, 0.7486], ["O", 0.8173, 0.6524, 0.6661], ["O", 0.3219, 0.8336, 0.9144], ["O", 0.5147, 0.5621, 0.7264]]}, "definitions": "The barrier for holes is the channel's valence edge less the insulator's, and that for electrons is the insulator's conduction edge less the channel's. By our own rule, the glass's valence edge passes over one filled level for every 20 anions, which in oxides usually puts it 0.2 to 0.7 eV under the highest, and with nitrogen can put it further. Its conduction edge passes over up to as many empty levels that are spread over fewer than ten atoms.", "run_times": ["r²SCAN and HSE06 on the channel's crystal (4 atoms): 11 s on 16 vCPUs (Intel Xeon).", "melt, quench and vibrations of the glass with PET-MAD, 6 runs (103 atoms): 2,707 to 3,228 s each on 4 vCPUs (AMD EPYC).", "r²SCAN relaxation of the glass in the DFT code, 6 runs (103 atoms): 132 to 308 s each on 16 vCPUs (AMD EPYC).", "levels of the glass in the DFT code, once with HSE06 and twice with dielectric-dependent PBE0, 6 runs (103 atoms): 269 to 403 s each on 16 vCPUs (AMD EPYC, Intel Xeon).", "melt and quench of the insulator on the channel with PET-MAD, 10 runs (286 atoms): 1,227 to 2,098 s each on 16 vCPUs (AMD EPYC).", "r²SCAN relaxation of the stack in the DFT code, 10 runs (376 atoms): 314 to 930 s each on 16 vCPUs (Intel Xeon)."]}